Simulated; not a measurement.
{"formula": "DyCo5P3", "space_group": "Pnma", "property": "relaxed structure and formation energy", "method": {"name": "r²SCAN", "program": "our DFT code", "known_error": "On magnetic metals in our tests, it missed measured formation enthalpies by 0.08 eV per atom and volumes by 2% on average. Its competing phases and elements may have used any of our builds. Put on one zero, their energies agreed within 0.13 meV per atom in nine of ten, but about one magnetic run in fifty ended in another state."}, "notes": ["A learned potential took the relaxation's first steps, and DFT finished it. No distortion of lower symmetry was looked for, except any that an order of spins or orbitals brings, so the crystal may be unstable against one.", "The hull is built from a list of measured and predicted phases of these elements, in the same method. Most of those were relaxed by a learned potential and then loosely by DFT, which in a few left the potential's cell as it was.", "The states at the Fermi level are averaged over about 0.1 eV.", "A label such as Co1 counts that element's sites, in the structure's order.", "Dy is calculated as trivalent, with its 4f electrons held in the core, so their moment and levels are left out. Its PAW file is pslibrary's, regenerated with an added f projector that was set by agreement with VASP.", "Holding 4f in the core leaves false steps in formation energy from one lanthanide to the next. The energy above the hull mostly cancels these steps. r²SCAN puts the magnetic metals Cr, Fe and Co too low in energy beside many of their compounds, so one that has been made can seem unstable, most of all where that element is among its competing phases. In our tests, the formation energies of CoSb, Co₂P, Zr₂Co, HfCo₂, FeGe, FeSi and Cr₃Si lay about 0.1 to 0.2 eV per atom above measured ones, but those of Pt's alloys with Cr or Fe (CrPt₃, FePt, FePt₃ and Fe₃Pt) lay about as far below. A frozen 4f shell overstates the lanthanides' contraction.", "r²SCAN can give a metal moments that are too large, or that the real one lacks, and can choose the wrong order."], "structure": {"cell": {"a": 11.625, "b": 3.645, "c": 10.193}, "sites": [["Dy", "4c", 0.2017, 0.25, 0.082], ["Co", "4c", 0.176, 0.25, 0.7799], ["Co", "4c", 0.1979, 0.25, 0.383], ["Co", "4c", 0.4325, 0.25, 0.9672], ["Co", "4c", 0.4877, 0.25, 0.5944], ["Co", "4c", 0.4908, 0.25, 0.2117], ["P", "4c", 0.1129, 0.25, 0.5815], ["P", "4c", 0.3679, 0.25, 0.7713], ["P", "4c", 0.3925, 0.25, 0.3978]], "relaxed_in": "r²SCAN", "before_relaxation": {"source": "a calculated one from the Materials Project", "space_group": "Pnma", "cell": {"a": 11.646, "b": 3.639, "c": 10.188}, "sites": [["Dy", "4c", 0.2014, 0.25, 0.082], ["Co", "4c", 0.1752, 0.25, 0.7784], ["Co", "4c", 0.1985, 0.25, 0.3826], ["Co", "4c", 0.4332, 0.25, 0.9668], ["Co", "4c", 0.4875, 0.25, 0.5947], ["Co", "4c", 0.489, 0.25, 0.2112], ["P", "4c", 0.1135, 0.25, 0.5801], ["P", "4c", 0.3668, 0.25, 0.7711], ["P", "4c", 0.3926, 0.25, 0.3981]]}}, "values": {"formation_energy_eV_per_atom": -0.789, "energy_above_hull_meV_per_atom": 0, "band_gap_eV": 0.0, "states_at_fermi_level_per_eV_per_atom": 0.22, "unenhanced_sommerfeld_coefficient_mJ_per_K2_per_mol_of_atoms": 0.53, "density_g_per_cm3": 8.46, "volume_Å3_per_atom": 12.0, "magnetic_order_without_4f_moments": "antiferromagnetic", "kind_of_order_is_decided_in_this_method": true, "net_moment_without_4f_moments_μB_per_formula_unit": 0.0, "dimensions_of_bonding": 3, "is_polar": false, "nearest_neighbours_Å": {"Co–P": 2.13, "Dy–P": 2.77}, "neighbours": {"Dy": "6 P (2 at 2.77, 2 at 2.82 and 2 at 2.84 Å), 12 Co at 2.86 to 3.61 Å and 2 Dy at 3.64 Å [DyP₆ trigonal prism; 1 more P at 3.60 Å]", "Co1 and Co2": "4 P at 2.15 to 2.32 Å, 5 Co at 2.52 to 2.75 Å and 3 Dy at 2.97 to 3.09 Å [CoP₄ tetrahedron, angles 103 to 112°]", "Co3": "4 P (1 at 2.13, 1 at 2.16 and 2 at 2.23 Å), 7 Co at 2.50 to 2.73 Å and 1 Dy at 2.93 Å [CoP₄ tetrahedron, angles 97 to 114°]", "Co4": "4 P (1 at 2.28, 1 at 2.29 and 2 at 2.30 Å), 5 Co (1 at 2.54, 2 at 2.67 and 2 at 2.70 Å) and 3 Dy (2 at 2.86 and 1 at 3.07 Å) [CoP₄ tetrahedron, angles 105 to 113°]", "Co5": "5 P (1 at 2.21, 2 at 2.46 and 2 at 2.56 Å), 8 Co at 2.58 to 2.75 Å and 1 Dy at 3.23 Å", "P1": "7 Co (5 at 2.15 to 2.25 and 2 at 2.56 Å) and 2 Dy at 2.82 Å", "P2 and P3": "7 Co at 2.13 to 2.46 Å and 2 Dy at 2.77 to 2.84 Å"}, "lowest_mixture_of_other_formulas": [{"formula": "Dy2Co12P7", "space_group": "P-6", "share_of_atoms": 0.636, "formation_energy_eV_per_atom": -0.737, "structure_is_from": "the Materials Project"}, {"formula": "Dy5Co19P12", "space_group": "P-62m", "share_of_atoms": 0.364, "formation_energy_eV_per_atom": -0.846, "structure_is_from": "the Materials Project"}], "energy_above_that_mixture_meV_per_atom": -13}, "notes_on_the_results": {"notes": ["Through its 6 P, Dy shares faces with 2 Dy, edges with 12 Co, and corners with 18 Co. Through their 4 P, Co1, Co2 and Co4 each share edges with 3 Dy and 5 Co, and corners with 2 Dy and 14 Co (Co–P–Co 103 to 148°). Through its 4 P, Co3 shares edges with 1 Dy and 7 Co, and corners with 6 Dy and 10 Co (Co–P–Co 103 to 138°). Through its 5 P, Co5 shares edges with 2 Dy and 10 Co, and corners with 6 Dy and 10 Co (Co–P–Co 117 to 141°).", "The formation energy is relative to hcp Dy (taken without spin, though weak 5d moments would lower that metal by about 20 meV per atom in r²SCAN with 4f frozen), ferromagnetic fcc Co (lower in r²SCAN than its usual form) and black P (measured enthalpies usually start from red P or else from white P, which lies higher).", "Learned potentials relaxed some other structures of this formula and put them higher, and DFT didn't calculate them. The nearest is in space group Cmcm, and is estimated to lie about 65 meV per atom higher.", "The relaxed crystal is itself among the listed phases, one from the Materials Project, and the Materials Project or the COD lists a sample in its space group."]}, "run_times": {"relaxation_and_ground_state": ["The learned potential PET-OMat, first guess at the structure, which DFT may not use (36 atoms): 11 s on 4 vCPUs (AMD EPYC).", "Our DFT code, r²SCAN single point (36 atoms, 24 k-points, spin-polarised): 72 s on 4 vCPUs (Intel Xeon).", "Our DFT code, r²SCAN single point, 64 runs: from 10 s (36 atoms, 108 k-points, light settings) to 6.4 min (72 atoms, 60 k-points, spin-polarised, light settings) on 16 vCPUs, summing to 1.8 h.", "Our DFT code, r²SCAN relaxation, 3 runs (spin-polarised): from 56 s (36 atoms, 96 k-points, 6 steps) to 2.2 min (72 atoms, 60 k-points, 5 steps) on 16 vCPUs (AMD EPYC), summing to 4.5 min.", "Our DFT code, r²SCAN single point (36 atoms, 108 k-points, spin-polarised, light settings): 5.5 min on 16 vCPUs (AMD EPYC).", "Our DFT code, r²SCAN single point, 2 runs (36 atoms, 108 k-points, spin-polarised, light settings): 14 to 15 min each on 32 vCPUs (Intel Xeon).", "Our DFT code, r²SCAN single point, with its SCF unconverged, 2 runs (36 atoms, 108 k-points, spin-polarised, light settings): 6.7 to 8.5 min each on 16 vCPUs (AMD EPYC).", "Our DFT code, r²SCAN single point with band energies (72 atoms, 112 k-points, bands at 90 k-points, spin-polarised): 8.5 min on 16 vCPUs (AMD EPYC).", "Together these used 53 vCPU-hours."]}}